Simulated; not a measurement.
{"formula": "CaAg4Zn2", "space_group": "I4/mmm", "property": "plasma frequency and Fermi velocity", "method": {"name": "r²SCAN", "program": "The DFT code and BoltzTraP2 26.3.1", "known_error": "In our tests on 28 metals, its plasma frequencies missed the measured ones by 13% in the median and were mostly too high, most of all in the magnets Fe and FeSn, at 1.7 and 2.6 times the measured."}, "notes": ["BoltzTraP2 interpolated the bands from 2728 irreducible k-points. The sums over the Fermi surface are at 300 K, without spin–orbit coupling. The plasma frequency is Drude's, unscreened. All electrons are taken to have one mean free path λ, which isn't calculated. Correlations that make electrons heavier are left out."], "structure": {"cell": {"a": 6.98, "c": 5.271}, "sites": [["Ca", "2a", 0, 0, 0], ["Ag", "8h", 0.3026, 0.3026, 0], ["Zn", "4d", 0, 0.5, 0.25]], "relaxed_in": "r²SCAN", "starting_structure": "a calculated one from the Alexandria database"}, "values": {"plasma_frequency_eV": 5.95, "rms_fermi_velocity_1e5_m_per_s": 8.27, "resistivity_times_mean_free_path_1e-16_ohm_m2": 12.5, "lowest_plasma_frequency_eV": 5.81, "highest_plasma_frequency_eV": 6.21, "resistivity_times_mean_free_path_along_best_axis_1e-16_ohm_m2": 11.4, "resistivity_times_mean_free_path_along_worst_axis_1e-16_ohm_m2": 13.2}, "ground_state": {"method": "r²SCAN", "program": "dft", "energy_above_hull_meV_per_atom": 21, "magnetic_order": "none"}, "notes_on_the_results": {"notes": ["The plasma frequency is 5.81 eV in the ab plane and 6.21 along c, with a root mean square of 5.95. On their own k-mesh, these sums have 0.36 states per eV and atom at the Fermi level.", "The resistivity times λ is 13.2 × 10⁻¹⁶ Ω m² in the ab plane and 11.4 along c, with a harmonic mean of 12.5.", "The remaining notes are on the crystal's structure and ground state.", "The crystal's relaxation began in space group Immm with 7 atoms in the primitive cell, and ended within 0.03 Å of the higher symmetry of space group I4/mmm."]}, "run_times": {"this_property": ["r²SCAN single point with band energies, 2 runs (7 atoms, 320 k-points): 22 s (bands at 75 k-points) and 33 s (bands at 196 k-points) on 4 vCPUs (AMD EPYC).", "r²SCAN single point with band energies, 8 runs (7 atoms, 320 k-points): from 11 s (bands at 320 k-points) to 24 s (bands at 1,364 k-points) on 16 vCPUs (AMD EPYC), summing to 2.2 min.", "BoltzTraP2, band interpolation and Boltzmann transport, 5 runs (7 atoms, 5 bands): from 12 s (75 irreducible k-points) to 81 s (2,728 irreducible k-points) on 4 vCPUs (AMD EPYC), summing to 2.3 min.", "Together these used 47 vCPU-minutes."]}}